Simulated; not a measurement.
{"formula": "Nb3Co4B7", "space_group": "Cmcm", "property": "optical response and colour of a metal", "method": {"name": "r²SCAN", "program": "dft", "known_error": "In our tests on 21 metals, its reflectance near 633 nm missed the measured one by 4 percentage points in the median, but by 19 to 28 in copper, TiN and AuAl₂, and in an earlier test by 38 in VN."}, "notes": ["The spectrum is that of independent particles, without local fields or spin–orbit coupling. The free electrons' damping isn't calculated, but taken as 0.1 eV. The transitions between bands are smeared by 0.1 eV, and their lifetimes, which would smooth peaks and dips, are left out.", "A reflectance is a flat surface's at normal incidence, and the colour is that of its mirror reflection in daylight. They and ε are means over polarisations. The film is free-standing and has that mean ε, and the sunlight is AM1.5G. The sphere is far smaller than the wavelength, and a value for a range is a mean over photon energy.", "These are the figures of the magnetic order that is given, and can change much with that order. The plasma energy and colour can be far off if the moments are false.", "The lowest plasmon is taken as the first energy at which ε₁ rises through zero with an ε₂ under 2, or under 5 if that zero is sharp. The strongest peak of energy loss can lie far higher. Over 8 eV ε₁ often grazes zero, so the plasmon can be many eV wide, and another zero could have counted. Its energy hasn't been tested against measurement.", "The remaining notes are on the crystal's structure and ground state.", "r²SCAN puts the magnetic metals Cr, Fe and Co too low in energy beside many of their compounds, so one that has been made can seem unstable, most of all where that element is among its competing phases."], "caution": "The crystal's structure or ground state is in some doubt; see the notes after the results.", "structure": {"cell": {"a": 3.181, "b": 18.29, "c": 8.842}, "sites": [["Nb", "4c", 0, 0.1985, 0.25], ["Nb", "8f", 0, 0.0808, 0.555], ["Co", "4c", 0, 0.0419, 0.25], ["Co", "4c", 0, 0.3438, 0.25], ["Co", "8f", 0, 0.301, 0.5058], ["B", "4c", 0, 0.4549, 0.25], ["B", "8f", 0, 0.2101, 0.6449], ["B", "8f", 0, 0.3901, 0.6477], ["B", "8f", 0, 0.4845, 0.5933]], "relaxed_in": "r²SCAN", "starting_structure": "a measured one from the Crystallography Open Database"}, "values": {"unscreened_plasma_energy_of_free_electrons_eV": 2.27, "least_unscreened_plasma_energy_over_polarisations_eV": 2.02, "polarisation_of_plasmon_and_onset": "along a", "lowest_plasmon_eV": 23.39, "interband_onset_eV": null, "reflectance_percent": {"450 nm": 49, "550 nm": 52, "633 nm": 56, "650 nm": 56}, "permittivity_at_633_nm": {"ε1": 1.3, "ε2": 24}, "interband_ε2": {"0.5 eV": 80, "0.75 eV": 52, "1 eV": 43, "1.25 eV": 34, "1.5 eV": 31, "2 eV": 23, "3 eV": 15, "5 eV": 12}, "colour_CIELAB": {"L*": 78, "a*": 1, "b*": 4, "C*": 4}, "sunlight_absorbed_by_an_opaque_piece_percent": 43, "daylight_through_a_10_nm_film_percent": 21, "width_of_hyperbolic_range_eV": 0.0, "absorption_of_a_small_sphere_in_water_um2_per_um3": {"400 to 700 nm": 13, "700 to 1350 nm": 4.2}, "mean_interband_ε2_from_800_to_2500_nm": 45}, "ground_state": {"method": "r²SCAN", "program": "dft", "energy_above_hull_meV_per_atom": 7, "magnetic_order": "ferromagnetic", "kind_of_order_is_decided_in_this_method": false}, "notes_on_the_results": {"notes": ["The free electrons' plasma energy is 2.27 eV (2.7 along a, 2.1 along b and 2.0 along c). The plasmon is given for light polarised along a, where the crystal conducts best. That polarisation's ε₁ first rises through zero at 0.39 eV, but with an ε₂ of 109 that is too damped to count as a plasmon. The lowest zero that is sharp, or has little loss, is the plasmon at 23.39 eV.", "For light polarised along a, the ε₂ of the transitions between bands is already over 1 at 0.3 eV, the lowest energy that is looked at, so no onset is given. A clear window, in which it stays under 1 just above the plasmon, is looked for only where the plasmon lies under 5 eV.", "The absorption of a small sphere of it in water has no strong, clear peak between 0.5 and 5 eV, but rises to 42 μm² per μm³ by 5 eV. The sphere's plasmon needs ε₁ near −3.5 and a small ε₂.", "From 4.36 eV to 5.28 eV, ε₁ is negative for one polarisation and positive for another, and that is the widest of several such stretches. But to count as hyperbolic it has to be larger in size than ε₂ in both, and no such range is 0.05 eV wide. Within that stretch it comes nearest at 4.72 eV, where ε is −1.4 + 13i along a, 0.60 + 12i along b and 1.7 + 13i along c.", "The remaining notes are on the crystal's structure and ground state.", "The magnetic order is undecided, since the lowest states are too close to rank with confidence. DFT often gives a metal weak moments that the real one lacks, so this one's may not be real."]}, "run_times": {"this_property": ["r²SCAN single point with independent-particle optics (28 atoms, 400 k-points, 159 empty bands, spin-polarised): 65 min on 16 vCPUs (AMD EPYC)."]}}